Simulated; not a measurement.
{"formula": "AgSb2As", "space_group": "P4mm", "property": "Mössbauer parameters", "of": {"nucleus": "121Sb"}, "method": {"name": "r²SCAN", "program": "dft", "known_error": "In our tests its isomer shifts missed 16 measured ones by 0.5 mm/s on average, and its quadrupole couplings missed 83 measured ones of various elements, three of them Sb's, by 10% in the median."}, "notes": ["The parameters are for atoms at rest. Velocities are for the γ ray of 37.13 keV. The coupling is eQVzz, for the ground level's tabulated quadrupole moment Q of −543 mb (Stone, IAEA, INDC(NDS)-0833, 2021). A site's number counts its element's sites in the structure's order.", "The isomer shift is against InSb, from the density at the nucleus by a straight line that is fitted to the measured shifts of 16 sites. In our tests that line put InSb itself at +0.47 mm/s, and not at zero. How well it ranks similar crystals hasn't been tested.", "Spin–orbit coupling is left out, which can move the gradients at and beside Sb. In our tests it moved some heavy elements' by next to nothing, and Bi's in Bi₂Se₃ by over half."], "values": {"sites": {"Sb1": {"isomer_shift_mm_per_s": -3.23, "quadrupole_coupling_mm_per_s": 9.81, "Vzz_1e21_V_per_m2": -22.4, "asymmetry": 0, "Vzz_axis": "along c (towards a neighbouring Ag)"}, "Sb2": {"isomer_shift_mm_per_s": -2.33, "quadrupole_coupling_mm_per_s": -4.32, "Vzz_1e21_V_per_m2": 9.85, "asymmetry": 0, "Vzz_axis": "along c (towards a neighbouring As)"}}, "mean_isomer_shift_mm_per_s": -2.78}, "structure": {"cell": {"a": 4.083, "c": 5.833}, "sites": [["Ag", "1a", 0, 0, 0], ["Sb", "1a", 0, 0, 0.4973], ["Sb", "1b", 0.5, 0.5, 0.9777], ["As", "1b", 0.5, 0.5, 0.5232]], "relaxed_in": "r²SCAN", "starting_structure": "a calculated one from the Alexandria database"}, "ground_state": {"method": "r²SCAN", "program": "dft", "energy_above_hull_meV_per_atom": 129, "magnetic_order": "none"}, "notes_on_the_results": {"notes": ["By Löwdin's projections, Sb1's valence shell holds 1.81 s and 3.10 p electrons, of which the p orbital along the axis of Vzz holds 1.28 electrons, and the two across it 0.91 each on average; Sb2's valence shell holds 1.81 s and 3.36 p electrons, of which the p orbital along the axis of Vzz holds 0.93 electrons, and the two across it 1.22 each on average. These counts move charge from anions to cations, so they compare only between sites with like neighbours, and to about 0.03 electron. In our tests such counts followed large changes of a gradient, but not always those of about 10%. In a few test crystals an s electron was worth about −19 mm/s of shift, and a p electron +1."]}, "run_times": {"this_property": ["r²SCAN single point with electric field gradients (4 atoms, 10,192 k-points): 21 s on 16 vCPUs (AMD EPYC).", "r²SCAN single point with electric field gradients (4 atoms, 3,920 k-points): 37 s on 4 vCPUs (AMD EPYC).", "r²SCAN single point (4 atoms, 2,048 k-points): 27 s on 4 vCPUs (AMD EPYC).", "Together these used 9.9 vCPU-minutes."]}}